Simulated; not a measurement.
{"formula": "HgGeS", "space_group": "Pmmn", "property": "electric field gradients and quadrupole couplings", "method": {"name": "r²SCAN+rVV10", "program": "dft", "known_error": "These runs use's own PAW data, which differ from the ground state's."}, "notes": ["The gradients are for atoms at rest. Vzz is the tensor's principal value of largest size. A coupling is the size of eQVzz/h, for the isotope's tabulated quadrupole moment Q (Stone, IAEA, INDC(NDS)-0833, 2021).", "Spin–orbit coupling is left out, which can move the gradients at and beside Hg. In our tests it moved some heavy elements' by next to nothing, and Bi's in Bi₂Se₃ by over half.", "We haven't compared a gradient at Hg with measurement, so the known error doesn't cover it."], "caution": "Some of these results are doubtful; see the notes after them.", "structure": {"origin_choice": 2, "cell": {"a": 3.516, "b": 5.369, "c": 7.551}, "sites": [["Hg", "2a", 0.25, 0.25, 0.0412], ["Ge", "2b", 0.25, 0.75, 0.6125], ["S", "2a", 0.25, 0.25, 0.6069]], "relaxed_in": "r²SCAN+rVV10", "starting_structure": "a calculated one from the Alexandria database"}, "values": {"sites": {"Hg": {"Vzz_1e21_V_per_m2": -2.0, "asymmetry": 0.48, "Vzz_axis": "along b", "isotope": "201Hg", "quadrupole_coupling_size_MHz": 18.7, "highest_NQR_line_MHz": 9.72}, "Ge": {"Vzz_1e21_V_per_m2": 8.21, "asymmetry": 0.94, "isotope": "73Ge", "quadrupole_coupling_size_MHz": 38.9, "highest_NQR_line_MHz": 6.0}, "S": {"Vzz_1e21_V_per_m2": -1.43, "asymmetry": 0.79, "isotope": "33S", "quadrupole_coupling_size_MHz": 2.41, "highest_NQR_line_MHz": 1.32}}}, "ground_state": {"method": "r²SCAN+rVV10", "program": "dft", "energy_above_hull_meV_per_atom": 83, "magnetic_order": "none"}, "notes_on_the_results": {"notes": ["At Ge and S, a coarser mesh of k-points may change the gradient by up to a quarter, or by 0.04 × 10²¹ V/m² where it is small.", "Where the asymmetry is near 1, Vzz's sign and axis say little.", "The remaining notes are on the crystal's structure and ground state.", "The crystal's relaxation began in space group P2_1/m with 6 atoms in the primitive cell, and ended within 0.03 Å of the higher symmetry of space group Pmmn."]}, "run_times": {"this_property": ["r²SCAN+rVV10 single point with electric field gradients (6 atoms, 2,720 k-points): 1.8 min on 4 vCPUs (Intel Xeon).", "r²SCAN+rVV10 single point with electric field gradients on a coarser k-mesh as a check (6 atoms, 1,248 k-points): 33 s on 4 vCPUs (Intel Xeon).", "Together these used 9.3 vCPU-minutes."]}}